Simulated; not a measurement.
{"material": "amorphous SiO₂/largely crystalline HfO₂ with an oxide layer of 75% B and 25% Sm", "family": "dipole layers between amorphous silica and largely crystalline hafnia", "design": {"dopant": "Sm", "codopant": "B", "share": 75}, "added_cations_1e14_per_cm2": {"B": 5.44, "Sm": 1.81}, "method": "Learned potentials made this structure. NEP89 quenched the two films, and PET-MAD relaxed them, and then, with every mass set to 25 u, melted the middle of the stack at 5000 K, held it at 3200 K for 4.5 ps, cooled it to 1400 K in 9 ps and then to 100 K, and relaxed it. r²SCAN in our DFT code at 500 eV (PAW, Γ point, dipole correction) then relaxed it for up to 12 steps, towards 0.12 eV/Å. Atoms tagged 0 stayed where the potentials put them, and those tagged 2 moved as one body. The undoped stacks' and crystalline oxides' values were calculated beforehand in our DFT code, with the same PAW files. A threshold shift is the vacuum step of a blank, which is the same stack with a layer of HfO₂, less this stack's. The learned potential is poor for open 4f shells, so it melted Y in place of Sm, and only the DFT relaxation tells the two apart. There Sm is trivalent, with its 4f electrons held in the core, so their levels are left out of the gap.", "check_against_measurements": "This method missed its check: for six elements, differences between mean shifts were 0.32 V off, where 0.25 was allowed and predicting no change gives 0.44. That supports a large change's direction, and not its size. The other quantities are unchecked. No measured shift was compared for B. No measured shift was compared for Sm.", "limits": "There is no silicon channel, gate metal or fixed charge, and the layer was put at the interface by hand. The potentials have no explicit long-range electrostatics. PET-MAD's energies favour large dipoles more than r²SCAN's do, so it probably exaggerates differences between layers. The slab's free faces can set its gap. The melt's height is fixed by an assumed volume for each oxide, which the added thickness mostly repeats.", "note": "This is one small glass. Its step scatters from glass to glass by 0.6 to 1.2 V, depending on the layer, so only the mean of many is a prediction. A state's shares are as our DFT code divides it among the atoms, and another division would give other shares.", "caution": "Some of these results are doubtful; see the notes after them.", "zero_of_the_shifts": "The blank only adds HfO₂ to HfO₂, which should shift nothing, yet its vacuum step lies 0.26 ± 0.05 V from that of the stack with no layer, for an unknown cause. So the zero of these shifts is unsure by about that much, and those from the blank were mostly more negative than the measured ones. This layer's mean shift is negative from the blank and positive from the stack with no layer, so the calculation doesn't show which way it moves a threshold.", "threshold_shift_of_all_cells_V": {"mean": -0.208, "standard_error": 0.078, "cells": 127, "mean_from_the_stack_with_no_layer": 0.052}, "r2SCAN": {"vacuum_step_hafnia_less_silica_eV": -3.146, "slab_gap_eV": 3.277, "highest_filled_state_shares": {"O": 0.95, "Si": 0.04, "Hf": 0.0, "B": 0.0, "Sm": 0.01}, "lowest_empty_state_shares": {"O": 0.39, "Si": 0.0, "Hf": 0.61, "B": 0.0, "Sm": 0.0}, "threshold_shift_V": 1.466, "largest_force_left_eV_per_angstrom": 0.087, "dopants": {"B": {"effective_coordination_number": 2.8, "oxygen_bond_angstrom": 1.349, "share_of_its_oxygens_on_Si": 0.2, "share_of_its_oxygens_on_Hf": 0.6}, "Sm": {"effective_coordination_number": 4.66, "oxygen_bond_angstrom": 2.276, "share_of_its_oxygens_on_Si": 0.5, "share_of_its_oxygens_on_Hf": 0.67}}, "Si_O_Si_bridges": 43, "oxygens_on_one_Si": 10, "O_O_bonds": 0}, "structure_from_the_learned_potentials": {"cell_angstrom": [10.5, 10.5, 29.0], "elements": "O O Si O O Si O Si Si O O O Si O O O O O O O O O O Si O O O O O Si Si O Si Si O O O O Si O O O O Si Si O Si Si Si O O Si Si O Si O O O Si O O O Si O Si O O Si O O O Si O O Hf O O O Hf O Hf O O O O O O Hf O O Hf O O O O O Hf O Hf O Hf O Hf O Hf Hf O Hf Hf Hf O Hf O O Hf O O Hf O Hf O Hf O O O O O O O O Hf Hf O Hf O O O O Hf O Hf O O O O B Sm O O O O O B O Sm O O B O B B O B O", "tags": "10111001000001111011110001100110010111100010001010000010110100100001101012122121121112211211112112221122221222212121212211221221111211122221121211111111111111111111", "positions_angstrom": [[6.425, 6.806, 10.943], [4.267, 9.809, 8.865], [2.084, 2.601, 10.549], [0.386, 1.941, 13.432], [0.574, 2.075, 10.824], [1.011, 0.326, 6.818], [6.202, 9.382, 6.945], [7.796, 0.047, 12.02], [4.406, 6.244, 7.287], [1.91, 1.123, 5.717], [3.037, 5.492, 7.678], [6.726, 3.792, 5.257], [10.164, 8.204, 6.705], [1.152, 6.753, 10.104], [9.37, 0.414, 11.97], [1.378, 8.226, 15.174], [8.802, 2.951, 11.728], [7.624, 4.59, 7.675], [2.228, 9.155, 10.505], [4.998, 7.978, 12.771], [2.708, 3.234, 11.865], [2.866, 1.234, 10.06], [8.337, 10.475, 7.936], [10.288, 6.881, 9.247], [7.386, 8.302, 8.984], [1.96, 3.786, 9.416], [7.635, 9.05, 11.467], [5.408, 3.419, 7.539], [9.9, 5.67, 8.241], [2.179, 7.601, 11.042], [5.005, 6.689, 11.758], [10.489, 1.35, 7.524], [3.357, 1.663, 6.243], [1.144, 7.007, 14.111], [8.288, 2.269, 6.604], [10.058, 6.592, 14.218], [1.859, 2.95, 15.283], [1.986, 0.288, 15.165], [7.634, 7.77, 10.474], [9.252, 4.658, 5.753], [2.946, 2.609, 7.524], [0.332, 9.541, 6.092], [3.66, 6.973, 10.852], [2.288, 4.052, 7.853], [7.985, 3.82, 6.285], [8.599, 2.178, 9.239], [7.716, 2.562, 10.541], [4.647, 9.438, 7.324], [2.786, 10.255, 9.422], [0.233, 6.815, 6.07], [1.908, 10.267, 8.042], [6.268, 4.406, 8.528], [8.918, 1.454, 7.842], [4.84, 5.424, 5.921], [0.955, 1.59, 14.928], [10.433, 8.205, 8.32], [1.646, 7.437, 12.611], [6.645, 3.695, 9.972], [7.622, 9.087, 7.599], [9.083, 7.028, 10.361], [4.16, 0.255, 6.471], [5.475, 5.844, 8.495], [10.056, 1.886, 12.039], [4.175, 7.852, 7.077], [10.364, 5.351, 6.709], [8.543, 8.26, 6.546], [1.026, 4.237, 6.852], [2.012, 9.418, 16.082], [9.118, 9.343, 18.631], [4.233, 2.712, 5.327], [7.002, 1.203, 11.153], [5.255, 3.833, 5.942], [8.157, 4.505, 19.957], [6.715, 0.873, 23.682], [6.802, 6.106, 19.598], [6.718, 4.372, 23.692], [1.464, 0.871, 23.683], [5.619, 4.411, 20.047], [2.76, 9.613, 23.314], [4.727, 0.986, 16.23], [1.687, 5.94, 19.415], [9.485, 2.621, 21.923], [3.222, 2.351, 18.42], [0.333, 5.938, 17.96], [7.708, 5.717, 17.798], [9.157, 7.873, 23.735], [6.763, 6.119, 21.731], [9.352, 4.549, 18.289], [4.644, 2.303, 14.099], [6.76, 9.623, 21.725], [4.398, 4.24, 18.278], [0.773, 0.88, 19.804], [7.902, 5.912, 14.998], [5.688, 8.035, 20.0], [6.764, 2.629, 21.729], [5.122, 6.218, 18.269], [7.201, 2.672, 19.663], [1.512, 6.117, 21.731], [2.762, 2.617, 23.316], [6.716, 7.874, 23.684], [7.26, 9.729, 19.767], [0.285, 4.387, 20.073], [8.012, 9.619, 23.309], [4.232, 9.615, 21.923], [0.098, 0.871, 22.209], [8.012, 2.619, 23.313], [8.271, 0.922, 19.835], [8.012, 6.12, 23.316], [2.761, 6.114, 23.318], [0.097, 7.87, 22.21], [3.905, 7.867, 23.741], [4.69, 1.017, 18.275], [3.91, 4.365, 23.743], [9.818, 4.856, 15.9], [5.346, 7.867, 22.213], [2.696, 5.228, 17.598], [4.234, 6.117, 21.93], [1.688, 9.523, 19.449], [1.464, 7.866, 23.686], [0.101, 4.37, 22.213], [6.18, 9.96, 17.975], [4.467, 8.183, 18.252], [9.157, 0.867, 23.734], [9.484, 9.621, 21.917], [8.501, 2.754, 18.066], [3.905, 0.862, 23.736], [1.514, 2.627, 21.729], [5.718, 0.837, 20.089], [2.9, 4.401, 19.913], [2.734, 7.667, 19.258], [6.301, 5.971, 16.164], [5.351, 4.369, 22.217], [1.952, 5.657, 14.637], [1.627, 2.824, 19.594], [5.657, 9.218, 14.614], [4.237, 2.619, 21.929], [1.51, 9.618, 21.727], [9.16, 4.368, 23.737], [5.346, 0.867, 22.211], [0.596, 3.171, 17.866], [1.294, 4.584, 16.324], [1.468, 4.37, 23.691], [8.254, 7.702, 19.933], [9.485, 6.12, 21.927], [7.375, 0.06, 13.6], [9.248, 5.79, 15.023], [3.485, 4.125, 13.544], [5.1, 6.924, 14.901], [6.349, 7.968, 16.987], [3.45, 8.889, 16.657], [1.164, 9.742, 17.505], [4.867, 5.305, 12.515], [4.661, 1.655, 15.158], [0.168, 7.983, 19.935], [9.783, 0.976, 17.868], [5.102, 4.42, 16.37], [10.212, 1.311, 15.878], [9.393, 8.267, 19.418], [3.57, 10.017, 19.112], [6.832, 9.895, 14.634], [5.236, 8.0, 14.099], [7.419, 9.94, 15.916], [6.689, 9.256, 16.844], [5.814, 2.659, 18.218]]}, "structure_after_r2SCAN": {"cell_angstrom": [10.5, 10.5, 29.0], "elements": "O O Si O O Si O Si Si O O O Si O O O O O O O O O O Si O O O O O Si Si O Si Si O O O O Si O O O O Si Si O Si Si Si O O Si Si O Si O O O Si O O O Si O Si O O Si O O O Si O O Hf O O O Hf O Hf O O O O O O Hf O O Hf O O O O O Hf O Hf O Hf O Hf O Hf Hf O Hf Hf Hf O Hf O O Hf O O Hf O Hf O Hf O O O O O O O O Hf Hf O Hf O O O O Hf O Hf O O O O B Sm O O O O O B O Sm O O B O B B O B O", "tags": "10111001000001111011110001100110010111100010001010000010110100100001101012122121121112211211112112221122221222212121212211221221111211122221121211111111111111111111", "positions_angstrom": [[6.423, 6.902, 10.936], [4.267, 9.809, 8.865], [2.13, 2.658, 10.514], [0.376, 2.254, 13.227], [0.586, 2.185, 10.668], [1.011, 0.326, 6.818], [6.202, 9.382, 6.945], [7.888, 0.112, 11.913], [4.406, 6.244, 7.287], [1.91, 1.123, 5.717], [3.037, 5.492, 7.678], [6.726, 3.792, 5.257], [10.164, 8.204, 6.705], [1.166, 6.774, 10.082], [9.446, 0.527, 11.817], [1.098, 8.595, 15.015], [8.766, 3.049, 11.641], [7.624, 4.59, 7.675], [2.21, 9.241, 10.47], [5.026, 8.359, 12.565], [2.731, 3.295, 11.842], [2.906, 1.288, 10.044], [8.337, 10.475, 7.936], [10.288, 6.881, 9.247], [7.386, 8.302, 8.984], [2.027, 3.862, 9.422], [7.75, 9.089, 11.454], [5.408, 3.419, 7.539], [9.9, 5.67, 8.241], [2.144, 7.705, 10.98], [5.014, 6.923, 11.746], [10.489, 1.35, 7.524], [3.357, 1.663, 6.243], [0.924, 7.347, 13.974], [8.288, 2.269, 6.604], [9.832, 6.954, 14.028], [1.701, 3.306, 15.185], [1.803, 0.643, 14.983], [7.672, 7.805, 10.467], [9.252, 4.658, 5.753], [2.946, 2.609, 7.524], [0.332, 9.541, 6.092], [3.62, 7.041, 10.887], [2.288, 4.052, 7.853], [7.985, 3.82, 6.285], [8.599, 2.178, 9.239], [7.68, 2.593, 10.491], [4.647, 9.438, 7.324], [2.803, 10.313, 9.395], [0.233, 6.815, 6.07], [1.908, 10.267, 8.042], [6.268, 4.406, 8.528], [8.918, 1.454, 7.842], [4.84, 5.424, 5.921], [0.824, 1.958, 14.742], [10.433, 8.205, 8.32], [1.53, 7.69, 12.517], [6.602, 3.715, 9.976], [7.622, 9.087, 7.599], [9.093, 7.019, 10.368], [4.16, 0.255, 6.471], [5.475, 5.844, 8.495], [10.052, 2.033, 11.861], [4.175, 7.852, 7.077], [10.364, 5.351, 6.709], [8.543, 8.26, 6.546], [1.026, 4.237, 6.852], [1.758, 9.787, 15.895], [8.846, 9.837, 18.447], [4.233, 2.712, 5.327], [7.005, 1.216, 11.086], [5.255, 3.833, 5.942], [7.895, 5.035, 19.751], [6.479, 1.413, 23.472], [6.538, 6.625, 19.382], [6.482, 4.913, 23.481], [1.228, 1.411, 23.472], [5.365, 4.917, 19.834], [2.523, 10.154, 23.103], [4.444, 1.308, 16.081], [1.414, 6.45, 19.188], [9.249, 3.161, 21.712], [2.948, 2.848, 18.229], [0.044, 6.438, 17.749], [7.414, 6.212, 17.585], [8.92, 8.413, 23.524], [6.527, 6.66, 21.52], [9.063, 5.063, 18.068], [4.714, 2.521, 13.909], [6.524, 10.163, 21.514], [4.118, 4.744, 18.061], [0.539, 1.388, 19.619], [7.646, 6.36, 14.802], [5.442, 8.546, 19.81], [6.528, 3.17, 21.518], [4.842, 6.705, 18.062], [6.916, 3.208, 19.44], [1.276, 6.657, 21.52], [2.526, 3.157, 23.106], [6.48, 8.414, 23.473], [7.013, 10.244, 19.568], [0.032, 4.907, 19.868], [7.775, 10.16, 23.098], [3.996, 10.156, 21.712], [-0.138, 1.411, 21.998], [7.776, 3.159, 23.102], [7.982, 1.454, 19.65], [7.776, 6.66, 23.105], [2.524, 6.655, 23.107], [-0.139, 8.41, 21.999], [3.669, 8.407, 23.53], [4.417, 1.525, 18.091], [3.674, 4.905, 23.532], [9.538, 5.264, 15.73], [5.11, 8.407, 22.002], [2.382, 5.684, 17.405], [3.998, 6.658, 21.719], [1.438, 10.024, 19.242], [1.228, 8.407, 23.475], [-0.135, 4.91, 22.002], [5.916, 10.456, 17.804], [4.205, 8.67, 18.062], [8.92, 1.408, 23.523], [9.247, 10.161, 21.706], [8.176, 3.288, 17.834], [3.668, 1.402, 23.525], [1.278, 3.167, 21.519], [5.447, 1.376, 19.889], [2.643, 4.922, 19.712], [2.478, 8.168, 19.086], [6.028, 6.456, 15.938], [5.115, 4.91, 22.006], [1.71, 6.012, 14.533], [1.365, 3.338, 19.392], [5.56, 9.725, 14.402], [4.001, 3.16, 21.718], [1.274, 10.158, 21.516], [8.924, 4.908, 23.526], [5.11, 1.408, 22.0], [0.293, 3.625, 17.692], [1.018, 4.96, 16.14], [1.231, 4.91, 23.48], [8.004, 8.183, 19.734], [9.248, 6.66, 21.716], [7.55, 0.227, 13.503], [8.99, 6.197, 14.833], [3.422, 4.395, 13.516], [4.85, 7.497, 14.761], [6.123, 8.447, 16.842], [3.191, 9.262, 16.462], [0.918, 10.165, 17.304], [4.935, 5.637, 12.67], [4.571, 1.898, 14.969], [-0.087, 8.496, 19.735], [9.498, 1.466, 17.618], [4.773, 4.926, 16.12], [10.009, 1.758, 15.598], [9.136, 8.761, 19.224], [3.312, 10.51, 18.896], [6.807, 10.265, 14.5], [5.122, 8.501, 13.899], [7.265, 10.386, 15.829], [6.464, 9.731, 16.712], [5.527, 3.173, 17.986]]}, "notes_on_the_results": {"known_limit": "Where our DFT code holds a lanthanide's 4f shell in the core, it uses pslibrary's PAW files with an added f projector. That projector was set by agreement with VASP, so a repeat in VASP isn't wholly independent. "}, "run_times": ["melt and quench of 2 cells with the learned potential PET-MAD, 64 runs (164 atoms): 2,184 to 7,458 s each on 4 vCPUs (AMD EPYC, Intel Xeon).", "r²SCAN relaxation in our DFT code, 128 runs (164 atoms): 127 to 865 s each on 16 vCPUs (AMD EPYC, Intel Xeon).", "HSE06 single point in our DFT code, 4 runs (164 atoms): 640 to 742 s each on 16 vCPUs (AMD EPYC, Intel Xeon)."]}